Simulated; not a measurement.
{"formula": "CsLuMnS3", "space_group": "Cmcm", "property": "altermagnetism and spin splitting", "method": {"name": "r²SCAN+rVV10", "program": "dft", "known_error": "Its classing of a given order agreed with a second analysis for all 137 antiferromagnets in our tests, so it is as sure as the calculated order and structure."}, "notes": ["In the calculated order, spins are opposed in all of the Mn–Mn pairs at 3.95 Å and in none at 5.37 Å. The real crystal's pattern can be another.", "The remaining notes are on the crystal's structure and ground state.", "Without a U, the gap in r²SCAN+rVV10 of a compound with moments on an open d shell can be several times too narrow.", "r²SCAN+rVV10 can choose the wrong magnetic order, or give one to a crystal that really has none."], "structure": {"cell": {"a": 3.949, "b": 15.287, "c": 10.434}, "sites": [["Cs", "4c", 0, 0.2627, 0.25], ["Lu", "4a", 0, 0, 0], ["Mn", "4c", 0, 0.5415, 0.25], ["S", "4c", 0, 0.9516, 0.25], ["S", "8f", 0, 0.3853, 0.5526]], "relaxed_in": "r²SCAN+rVV10", "starting_structure": "a calculated one, made by putting other elements into a structure from the Materials Project or the Crystallography Open Database and relaxing it with the learned potential PET-OMat"}, "values": {"is_altermagnet": false, "largest_spin_moment_within_a_sphere_μB": 3.97}, "ground_state": {"method": "r²SCAN+rVV10", "program": "dft", "energy_above_hull_meV_per_atom": 3, "magnetic_order": "antiferromagnetic"}, "notes_on_the_results": {"notes": ["It isn't an altermagnet, since a translation takes one spin's atoms to the other's, which makes the two spins' bands the same at every k-point. None of the orders that were searched is one."]}}